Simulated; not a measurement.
{"formula": "Nb", "space_group": "Im-3m", "property": "relaxed structure and formation energy", "method": {"name": "r²SCAN", "program": "dft", "known_error": "On elements in our tests, it missed measured volumes by 1.5% on average."}, "notes": ["A learned potential took the relaxation's first steps, and DFT finished it. No distortion of lower symmetry was looked for, except any that an order of spins or orbitals brings, so the crystal may be unstable against one.", "The hull is built from a list of measured and predicted phases of these elements, in the same method. Most of those were relaxed by a learned potential and then loosely by DFT, which in a few left the potential's cell as it was.", "In our tests the cohesive energies of 22 transition metals missed by 0.4 eV per atom on average, and a compound carries its elements' errors in proportion.", "The states at the Fermi level are averaged over about 0.1 eV.", "The formation energy is relative to bcc Nb."], "structure": {"cell": {"a": 3.302}, "sites": [["Nb", "2a", 0, 0, 0]], "relaxed_in": "r²SCAN", "before_relaxation": {"source": "a measured one from the Crystallography Open Database", "space_group": "Im-3m", "cell": {"a": 3.306}, "sites": [["Nb", "2a", 0, 0, 0]]}}, "values": {"formation_energy_eV_per_atom": 0.0, "energy_above_hull_meV_per_atom": 0, "cohesive_energy_eV_per_atom": 6.43, "band_gap_eV": 0.0, "states_at_fermi_level_per_eV_per_atom": 1.42, "unenhanced_sommerfeld_coefficient_mJ_per_K2_per_mol_of_atoms": 3.34, "density_g_per_cm3": 8.57, "volume_Å3_per_atom": 18.01, "magnetic_order": "none", "dimensions_of_bonding": 3, "is_polar": false, "nearest_neighbours_Å": {"Nb–Nb": 2.86}, "neighbours": {"Nb": "14 Nb (8 at 2.86 and 6 at 3.30 Å)"}}, "measured": ["Measured at an unlisted temperature: a = 3.306 Å (Roberge, Journal of the Less-Common Metals 40, 161, 1975; COD 1539041). The relaxed volume is 0.4% smaller.", "The measured positron lifetime in the perfect crystal is 122 ps, on a high-purity foil (Hautojarvi et al., Physical Review B, 1985).", "The measured positron lifetime in a vacancy of Nb is 210 ps, on an electron-irradiated pure sample (Hautojarvi et al., Physical Review B, 1985).", "The measured bulk modulus is 174.9 GPa, by ultrasonic interferometry, on a polycrystal (Zou et al., Applied Physics Letters, 2018).", "The measured isotropic shear modulus is 37.1 GPa, by ultrasonic interferometry, on a polycrystal (Zou et al., Applied Physics Letters, 2018).", "The measured isotropic Poisson's ratio is 0.4, at room temperature (quoted by Wikipedia).", "The measured hardness is 0.765 GPa, a Vickers hardness, under 0.49 N, by microhardness testing, on a single crystal (Bernardi et al., Materials Research, 2017).", "Another published value of the hardness is 0.6 GPa, a Vickers hardness, under 98 N, at room temperature, by indentation, on a coarse-grained polycrystal (Winkens, thesis, 2024).", "The measured Debye temperature is 275 K, in the low-temperature limit (quoted by Chen and Sundman, Acta Materialia, 2001).", "The measured melting point is 2740 K (quoted by Krnel et al., Materials, 2022).", "The measured heat capacity is 24.6 J/(K·mol of atoms), at 298 K, from a thermochemical table (quoted by the CRC Handbook of Chemistry and Physics, 2000).", "The measured standard entropy is 36.4 J/(K·mol of atoms), at 298 K, from a thermochemical table (quoted by the CRC Handbook of Chemistry and Physics, 2000).", "The measured linear thermal expansion is 7 × 10⁻⁶/K, at 293 K, from a compilation of the literature (assessed by Corruccini and Gniewek, NBS Monograph 29, 1961).", "The measured plasma energy is 10 eV, by far-infrared transmission, on a film (Perkowitz et al., Physical Review B, 1985).", "The measured electron–phonon coupling is 1.04, by tunnelling (quoted by Savrasov and Savrasov, arXiv:cond-mat/9604124, 1996).", "The measured superconducting critical temperature is 9.2 K, by SQUID magnetometry, on a single crystal (Sonier et al., arXiv:cond-mat/0505073, 2005).", "The measured Sommerfeld coefficient is 7.6 mJ/K² per mole of formula units, below 10 K, by thermal relaxation calorimetry, on a single crystal (Sonier et al., arXiv:cond-mat/0505073, 2005).", "The measured work function is 4.3 ± 0.15 eV, at room temperature, by photoelectric yield, on a polycrystalline film (Eastman, Physical Review B, 1970).", "The measured work function is 3.97 eV, on the (100) face, on a single crystal (quoted by Tran et al., arXiv:1902.07811, 2019).", "The measured work function is 4.96 eV, on the (110) face, at 5 K, by Kelvin probe force spectroscopy, on a clean surface (Alamdary et al., Advanced Materials, 2026).", "Another published value of the work function is 4.63 eV, on the (110) face, on a single crystal (quoted by Tran et al., arXiv:1902.07811, 2019).", "The measured work function is 4.08 eV, on the (111) face, on a single crystal (quoted by Tran et al., arXiv:1902.07811, 2019).", "The measured work function is 4.18 eV, on the (310) face, on a single crystal (quoted by Tran et al., arXiv:1902.07811, 2019).", "The measured work function is 4.29 eV, on the (311) face, on a single crystal (quoted by Tran et al., arXiv:1902.07811, 2019).", "The measured formation enthalpy of a vacancy is 2.65 eV, by positron annihilation (quoted from Kraftmakher's compilation).", "The measured elastic constants are C₁₁ = 246 GPa, C₁₂ = 134 GPa and C₄₄ = 28.7 GPa, at room temperature, on a single crystal (quoted by Yousefpour and Bhattacharya, arXiv:2612.09144, 2026).", "Measured: Sommerfeld coefficient 7.8 mJ/(K²·mol of atoms) (normal state, low-temperature specific heat).", "Measured: Sommerfeld coefficient 7.79 mJ/(K²·mol of atoms) (bcc).", "Measured: Sommerfeld coefficient 7.8 mJ/(K²·mol of atoms) (normal state, critically selected value, low-temperature calorimetry).", "Measured: band gap 0 eV (a metal, no gap).", "Measured: cohesive energy 7.57 eV per atom.", "Measured: cohesive energy 7.47 eV per atom (sublimation energy).", "Measured: cohesive energy 173 kcal/mol (heat of atomisation).", "Measured: density 8.57 g/cm³ (bc cubic, 293 K).", "Measured: density 8.6 g/cm³ (bcc, 293 K).", "Measured: density 8.57 g/cm³ (cubic, 298 K).", "Measured: volume 18.07 Å³/atom (diffraction).", "Measured: volume 17.98 Å³/atom (diffraction)."], "notes_on_the_results": {"notes": ["Learned potentials relaxed some other structures of this formula and put them higher, and DFT didn't calculate them. The nearest are in space groups P-1 and Fm-3m, and are estimated to lie about 185 and 345 meV per atom higher.", "The relaxed crystal is itself among the listed phases, one from the Materials Project, and the Materials Project or the COD lists a sample in its space group.", "No lower state came from starting with parallel or opposed spins."]}, "run_times": {"relaxation_and_ground_state": ["r²SCAN single point, 7 runs: from 1 s (1 atom, 8×8×8 k-mesh, spin-polarised) to 11 s (2 atoms, 2,048 k-points, spin-polarised, light settings) on 4 vCPUs (AMD EPYC), summing to 23 s.", "r²SCAN relaxation, 2 runs (1 atom): 5 s (17×17×17 k-mesh, 5 steps) and 9 s (23×23×23 k-mesh, 4 steps) on 4 vCPUs (AMD EPYC).", "r²SCAN single point with band energies (1 atom, 14×14×14 k-mesh, bands at 376 k-points): 3 s on 4 vCPUs (Intel Xeon).", "Together these used 2.7 vCPU-minutes."]}}